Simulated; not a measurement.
{"formula": "YPdPtIn", "space_group": "P-3m1", "property": "Bader charges", "method": {"name": "r²SCAN, with Bader's analysis of the density", "program": "our DFT code", "known_error": "In our tests on over 100 crystals, our DFT code's and VASP's mean charges of an element differed by 0.01 e in the median, and by about 0.3 e at most, in perchlorates, where our DFT code's match a calculation with all the electrons."}, "notes": ["Sites are numbered by element in the order of the structure's list, and are given only where an element's atoms differ by 0.05 e or more.", "A Bader charge is not an oxidation state: in a salt it's usually smaller, and in an alloy it also counts how the atoms share the space.", "Our own script averages the atoms' charges, and gives any maximum of the density on a bond between two like atoms of a non-metal or metalloid to those atoms.", "Electrons between the atoms, as in an electride, count as an atom's unless the density has a maximum there.", "The values leave out spin–orbit coupling."], "values": {"mean_charges_e": {"Y": 1.8, "Pd": -0.91, "Pt": -1.36, "In": 0.46}, "charges_of_unlike_sites_e": {"In1": 0.59, "In2": 0.34}, "mean_basin_volumes_Å3": {"Y": 15.0, "Pd": 21.6, "Pt": 24.9, "In": 19.4}}, "structure": {"cell": {"a": 4.558, "c": 8.99}, "sites": [["Y", "2d", "1/3", "2/3", 0.2447], ["Pd", "2d", "1/3", "2/3", 0.5835], ["Pt", "2d", "1/3", "2/3", 0.9061], ["In", "1a", 0, 0, 0], ["In", "1b", 0, 0, 0.5]], "relaxed_in": "r²SCAN", "starting_structure": "a calculated one from the Open Quantum Materials Database"}, "ground_state": {"method": "r²SCAN", "program": "our DFT code", "energy_above_hull_meV_per_atom": 7, "magnetic_order": "none"}, "notes_on_the_results": {"notes": ["The remaining notes are on the crystal's structure and ground state.", "The crystal lies 7 meV per atom above another structure of this formula, one from OQMD in space group P6_3mc."]}, "run_times": {"this_property": ["Our DFT code, r²SCAN single point with Bader charges (8 atoms, 726 k-points): 24 s on 4 vCPUs (AMD EPYC)."]}}